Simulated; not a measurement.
{"formula": "Fe2AsP", "space_group": "Pmc2_1", "property": "relaxed structure and formation energy", "method": {"name": "r²SCAN", "program": "dft", "known_error": "On magnetic metals in our tests, it missed measured formation enthalpies by 0.08 eV per atom and volumes by 2% on average. Its competing phases and elements may have used any of our builds. Put on one zero, their energies agreed within 0.13 meV per atom in nine of ten, but about one magnetic run in fifty ended in another state."}, "notes": ["A learned potential took the relaxation's first steps, and DFT finished it. No distortion of lower symmetry was looked for, except any that an order of spins or orbitals brings, so the crystal may be unstable against one.", "The hull is built from a list of measured and predicted phases of these elements, in the same method. Most of those were relaxed by a learned potential and then loosely by DFT, which in a few left the potential's cell as it was.", "In our tests the cohesive energies of 22 transition metals missed by 0.4 eV per atom on average, and a compound carries its elements' errors in proportion.", "The states at the Fermi level are averaged over about 0.1 eV.", "A label such as Fe1 counts that element's sites, in the structure's order.", "Our list of phases has no other structure of this formula, so none was compared.", "The relaxed crystal is itself among the listed phases, one from the Materials Project.", "r²SCAN puts the magnetic metals Cr, Fe and Co too low in energy beside many of their compounds, so one that has been made can seem unstable, most of all where that element is among its competing phases. In our tests, the formation energies of CoSb, Co₂P, Zr₂Co, HfCo₂, FeGe, FeSi and Cr₃Si lay about 0.1 to 0.2 eV per atom above measured ones, but those of Pt's alloys with Cr or Fe (CrPt₃, FePt, FePt₃ and Fe₃Pt) lay about as far below.", "r²SCAN can give a metal moments that are too large, or that the real one lacks, and can choose the wrong order."], "structure": {"cell": {"a": 3.192, "b": 5.926, "c": 5.351}, "sites": [["Fe", "2a", 0, 0.0419, 0.0002], ["Fe", "2b", 0.5, 0.4442, 0], ["As", "2a", 0, 0.3214, 0.6936], ["P", "2b", 0.5, 0.1747, 0.2921]], "relaxed_in": "r²SCAN", "before_relaxation": {"source": "a calculated one from the Materials Project", "space_group": "Pmc2_1", "cell": {"a": 3.158, "b": 5.912, "c": 5.301}, "sites": [["Fe", "2a", 0, 0.0434, 0], ["Fe", "2b", 0.5, 0.4418, 0.0019], ["As", "2a", 0, 0.3207, 0.6896], ["P", "2b", 0.5, 0.1757, 0.296]]}}, "values": {"formation_energy_eV_per_atom": -0.234, "energy_above_hull_meV_per_atom": 50, "cohesive_energy_eV_per_atom": 4.13, "band_gap_eV": 0.0, "states_at_fermi_level_per_eV_per_atom": 0.09, "unenhanced_sommerfeld_coefficient_mJ_per_K2_per_mol_of_atoms": 0.21, "density_g_per_cm3": 7.14, "volume_Å3_per_atom": 12.65, "magnetic_order": "antiferromagnetic", "kind_of_order_is_decided_in_this_method": true, "net_moment_μB_per_formula_unit": 0.0, "dimensions_of_bonding": 3, "is_polar": true, "nearest_neighbours_Å": {"Fe–P": 2.23, "Fe–As": 2.33}, "neighbours": {"Fe1": "4 P (2 at 2.33 and 2 at 2.37 Å), 2 As at 2.33 and 2.39 Å and 4 Fe (2 at 2.72 and 2 at 2.87 Å) [FeP₄As₂ octahedron, angles 73 to 103°]", "Fe2": "2 P at 2.23 and 2.52 Å, 4 As (2 at 2.36 and 2 at 2.40 Å) and 4 Fe (2 at 2.76 and 2 at 2.87 Å) [FeP₂As₄ octahedron, uneven bonds, angles 70 to 105°]", "As": "6 Fe at 2.33 to 2.40 Å", "P": "6 Fe at 2.23 to 2.52 Å"}, "lowest_mixture_of_other_formulas": [{"formula": "FeAs2", "space_group": "Pnnm", "share_of_atoms": 0.375, "formation_energy_eV_per_atom": -0.134, "structure_is_from": "the Materials Project"}, {"formula": "FeP", "space_group": "Pnma", "share_of_atoms": 0.375, "formation_energy_eV_per_atom": -0.45, "structure_is_from": "the Materials Project"}, {"formula": "Fe3P", "space_group": "I-4", "share_of_atoms": 0.25, "formation_energy_eV_per_atom": -0.264, "structure_is_from": "the Materials Project"}], "energy_above_that_mixture_meV_per_atom": 50}, "notes_on_the_results": {"notes": ["Through its 2 As and 4 P, Fe1 shares faces with 2 Fe, edges with 6 Fe, and corners with 12 Fe (Fe–P/As–Fe 125 to 137°). Through its 4 As and 2 P, Fe2 shares faces with 2 Fe, edges with 6 Fe, and corners with 12 Fe (Fe–As/P–Fe 125 to 137°).", "The formation energy is relative to ferromagnetic bcc Fe, black As (not its usual form) and black P (measured enthalpies usually start from red P or else from white P, which lies higher).", "It has no gap, as the valence and conduction bands overlap, by at least 0.30 eV."]}, "run_times": {"relaxation_and_ground_state": ["The learned potential PET-OMat, first guess at the structure, which DFT may not use (8 atoms): 8 s on 4 vCPUs (Intel Xeon).", "r²SCAN single point, 15 runs (8 atoms): from 13 s (90 k-points, spin-polarised) to 37 s (384 k-points, spin-polarised, light settings) on 4 vCPUs (AMD EPYC), summing to 6.2 min.", "r²SCAN single point, 30 runs (spin-polarised): from 10 s (8 atoms, 450 k-points, light settings) to 79 s (16 atoms, 240 k-points, light settings) on 16 vCPUs (AMD EPYC), summing to 10 min.", "r²SCAN relaxation, 6 runs (spin-polarised): from 21 s (8 atoms, 400 k-points, 7 steps) to 1.8 min (16 atoms, 192 k-points, 16 steps) on 16 vCPUs (AMD EPYC), summing to 3.9 min.", "r²SCAN single point with band energies, 4 runs (8 atoms, 896 k-points, spin-polarised): from 23 s (bands at 20 k-points) to 53 s (bands at 1,025 k-points) on 16 vCPUs (AMD EPYC), summing to 2.6 min.", "Together these used 4.8 vCPU-hours."]}}